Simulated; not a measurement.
{"material": "amorphous Ge₃₆Te₃₉S₂₅", "family": "selector and phase-change alloys", "design": {"base": "Te", "second": "Ge", "second_percent": 36, "third": "S", "third_percent": 25, "fourth": null, "fourth_percent": 0}, "nominal_atomic_percent": {"Ge": 36.0, "S": 25.0, "Te": 39.0}, "method": "One cell of this glass, which learned potentials quenched from the melt and DFT then relaxed. One cell's values scatter about the glass's. The melts were cooled under a load, which was chosen to bring six trial glasses near their measured densities. So fast a quench leaves more disorder than a real glass has, and the composition may really crystallise or unmix. VASP then calculated the cells in r²SCAN+rVV10 at one k-point, without spin. A cell counts as relaxed if no force is over 0.15 eV/Å. A learned potential proposes how the ions follow a strain or a field, and directions in which it slides are pinned. That can leave one cell's modulus a fifth too high. The moduli are Voigt's averages, an upper bound. Neighbours are counted within 0.4 Å of the sum of their covalent radii but not across four-membered rings, and their means are over the atoms. The mean bond length averages each kind of bond's median. The formation energy is from the elements' crystals and molecules, whose runs had their own cutoff and k-meshes, with no correction. The electrons' responses are plain r²SCAN's. The spectrum is of independent electrons on a finer mesh, with the empty bands raised by HSE06's shift. Tauc's line is fitted where α is 100,000 to 400,000 per cm. The index is at 1550 nm, from that spectrum alone. The index leaves out the defects' absorption, below the Tauc gap or under 0.25 eV in r²SCAN. A nearly gapless cell's index can be a fifth from the others'.", "check_against_measurements": {"summary": "Against measurements on chalcogenide films and glasses, this method's mean error, and its root-mean-square error in a change, were: density 3% low and 4% (32 cases, and 1 with no value); Young's modulus 14% low and 20% (32 cases); index 7% high and 11% (18 cases); dielectric constant κ 4% high and 24% (8 cases, and 2 with no value); Tauc gap 22% low and 29% (27 cases). Over amorphous materials of all sorts, they were 1% high and 2% for 50 bond lengths, and 1% high and 13% for 53 coordination numbers. Between like materials the Tauc gap did no better than predicting no change. There were too few cases to judge dielectric constant κ. No formation energy or thermal conductivity was compared.", "properties": {"density": {"bar": "met", "least_change_taken_as_resolved": "10%"}, "Young's modulus": {"bar": "missed, with an error in a change of 20%, against a bar of 13% and 44% for predicting no change", "least_change_taken_as_resolved": "22%"}, "refractive index": {"bar": "missed, with an error in a change of 11%, against a bar of 3.5% and 22% for predicting no change", "least_change_taken_as_resolved": "13%"}, "mean bond length": {"bar": "missed, with an error in a change of 2.7% among films, against a bar of 2% and 22% for predicting no change", "least_change_taken_as_resolved": "4%"}, "mean coordination number": {"bar": "missed, with an error in a change of 13% (15% among films), against a bar of 10% and 69% for predicting no change", "least_change_taken_as_resolved": "17%"}}, "failed": {"Tauc gap, between like materials": "an error in a change of 29%, against a bar of 9% and 24% for predicting no change"}}, "atoms_in_the_cell": {"Ge": 36, "S": 25, "Te": 39}, "density_g_per_cm3": 4.552, "youngs_modulus_gpa": 20.727, "mean_coordination": 2.68, "mean_bond_length_angstrom": 2.484, "formation_energy_ev_per_atom": -0.072, "static_dielectric_constant": 17.531, "refractive_index": 3.372, "tauc_gap_ev": 0.825, "bulk_modulus_gpa": 15.925, "shear_modulus_gpa": 8.077, "electronic_dielectric_constant": 9.499, "hse06_gap_between_levels_at_gamma_ev": 1.015, "failures": [], "structure_from_the_learned_potential": {"cubic_cell_side_angstrom": 14.456, "positions_angstrom": {"Ge": [[13.177, 6.41, 10.111], [7.947, 5.943, 3.287], [13.556, 8.392, 2.652], [13.659, 0.879, 2.029], [11.385, 1.831, 13.463], [7.605, 1.233, 13.637], [10.516, 4.978, 5.646], [11.926, 12.228, 9.202], [3.967, 7.643, 12.346], [5.593, 8.441, 1.018], [0.476, 3.425, 13.182], [10.131, 3.768, 12.65], [2.198, 5.267, 1.397], [2.337, 10.069, 2.893], [1.938, 2.794, 3.94], [6.616, 4.639, 7.852], [2.843, 10.544, 9.091], [1.981, 6.622, 9.596], [9.217, 10.648, 4.792], [5.816, 9.961, 3.164], [1.633, 4.166, 9.907], [10.341, 7.794, 11.793], [9.633, 4.004, 10.196], [4.765, 11.858, 11.326], [12.213, 12.916, 12.53], [3.419, 2.935, 7.256], [13.442, 11.637, 2.002], [9.747, 2.03, 2.767], [4.489, 6.254, 1.032], [9.489, 2.964, 6.755], [0.598, 13.027, 8.181], [9.103, 11.174, 11.213], [3.247, 14.193, 8.5], [13.623, 6.091, 4.569], [8.067, 7.148, 5.45], [7.031, 13.228, 3.942]], "S": [[4.675, 5.729, 13.253], [4.401, 4.926, 7.499], [1.831, 7.547, 11.639], [10.114, 2.29, 8.806], [3.725, 2.202, 5.182], [12.05, 9.882, 1.959], [0.882, 10.789, 8.072], [12.97, 13.543, 7.663], [1.305, 3.178, 7.872], [14.017, 4.363, 10.842], [4.57, 1.505, 8.548], [12.665, 6.347, 2.564], [9.675, 4.44, 3.51], [4.134, 9.283, 13.895], [13.402, 11.865, 10.806], [0.126, 7.041, 8.426], [10.318, 7.217, 5.601], [2.015, 13.926, 6.666], [2.758, 10.772, 11.306], [1.571, 13.992, 9.963], [7.265, 3.103, 6.383], [12.679, 4.448, 5.72], [7.349, 6.717, 7.528], [7.334, 9.229, 5.293], [0.754, 5.58, 14.258]], "Te": [[7.971, 12.647, 6.235], [9.876, 13.466, 10.273], [2.832, 2.656, 1.493], [3.682, 8.663, 4.516], [7.599, 7.372, 14.154], [6.91, 10.893, 12.573], [0.62, 11.695, 4.013], [1.734, 5.424, 4.182], [12.916, 8.52, 11.539], [5.79, 4.634, 2.627], [14.01, 8.581, 5.211], [5.573, 8.39, 10.368], [10.428, 1.128, 5.252], [11.814, 13.546, 2.498], [8.215, 11.639, 2.306], [5.776, 0.404, 0.826], [6.606, 0.593, 11.295], [1.192, 0.043, 0.508], [8.829, 9.588, 9.171], [10.764, 6.087, 9.102], [11.49, 5.783, 13.368], [0.077, 12.042, 14.107], [1.181, 8.541, 1.123], [9.736, 14.428, 14.339], [7.013, 1.322, 3.197], [14.368, 1.329, 4.475], [4.014, 11.698, 1.633], [3.748, 8.155, 8.245], [13.075, 0.986, 11.764], [2.858, 2.962, 11.743], [4.382, 13.029, 4.02], [12.51, 3.005, 1.099], [7.886, 3.792, 13.924], [11.215, 10.089, 7.878], [10.389, 10.316, 13.273], [7.05, 4.35, 10.363], [9.136, 7.807, 1.895], [4.206, 14.203, 12.319], [4.984, 12.16, 8.564]]}}, "structure_relaxed_by_dft": {"cubic_cell_side_angstrom": 14.521, "positions_angstrom": {"Ge": [[13.045, 6.518, 10.027], [7.945, 6.018, 3.315], [13.71, 8.4, 2.729], [13.725, 0.878, 2.025], [11.384, 1.84, 13.598], [7.608, 1.246, 13.74], [10.577, 5.053, 5.663], [12.064, 12.38, 9.385], [3.809, 7.51, 12.301], [5.473, 8.465, 0.835], [14.458, 3.723, 12.931], [10.127, 3.772, 12.718], [2.166, 5.245, 1.458], [2.432, 10.042, 2.899], [1.998, 2.762, 4.012], [6.628, 4.622, 7.836], [2.937, 10.791, 8.66], [1.779, 6.686, 9.529], [9.395, 10.616, 4.677], [5.953, 9.866, 2.991], [1.456, 4.237, 9.765], [10.377, 7.859, 11.94], [9.677, 4.007, 10.229], [4.833, 11.912, 11.195], [12.241, 12.987, 12.689], [3.429, 2.945, 7.267], [13.569, 11.658, 2.115], [9.785, 2.171, 2.729], [4.401, 6.274, 1.042], [9.59, 3.035, 6.76], [0.662, 13.002, 8.287], [9.148, 11.296, 11.496], [3.417, 14.231, 8.598], [13.732, 6.12, 4.676], [8.104, 7.268, 5.47], [7.192, 13.289, 3.98]], "S": [[4.539, 5.65, 13.343], [4.442, 4.93, 7.388], [1.651, 7.453, 11.65], [10.279, 2.362, 8.78], [3.759, 2.084, 5.244], [12.188, 9.893, 2.042], [0.608, 10.784, 8.27], [13.109, 13.763, 7.917], [1.273, 3.274, 7.7], [13.792, 4.379, 10.442], [4.5, 1.676, 8.726], [12.742, 6.39, 2.681], [9.735, 4.533, 3.538], [4.05, 9.254, 13.729], [13.514, 11.958, 11.006], [14.447, 7.165, 8.356], [10.376, 7.296, 5.631], [2.154, 13.838, 6.78], [3.013, 10.674, 11.003], [1.731, 13.936, 10.053], [7.367, 3.091, 6.399], [12.738, 4.481, 5.805], [7.385, 6.708, 7.526], [7.488, 9.393, 5.474], [0.605, 5.632, 0.012]], "Te": [[8.442, 12.706, 6.131], [10.061, 13.61, 10.624], [2.859, 2.665, 1.559], [3.814, 8.578, 4.453], [7.573, 7.405, 14.139], [6.826, 10.901, 12.574], [0.713, 11.628, 4.127], [1.825, 5.418, 4.264], [12.893, 8.603, 11.533], [5.802, 4.665, 2.611], [14.174, 8.64, 5.291], [5.37, 7.69, 10.207], [10.564, 1.25, 5.201], [11.911, 13.562, 2.555], [8.251, 11.684, 2.256], [5.789, 0.368, 0.846], [6.757, 0.449, 11.401], [1.255, 14.481, 0.619], [8.855, 9.819, 9.374], [10.578, 6.244, 9.19], [11.577, 5.742, 13.42], [0.131, 12.055, 14.291], [1.236, 8.533, 1.131], [9.758, 14.518, 14.5], [7.072, 1.314, 3.21], [14.48, 1.273, 4.472], [4.186, 11.706, 1.753], [3.534, 8.117, 8.202], [13.206, 1.048, 12.022], [2.359, 2.957, 11.747], [4.526, 13.059, 4.138], [12.587, 3.05, 1.118], [7.844, 3.826, 13.974], [11.202, 10.321, 7.982], [10.582, 10.396, 13.459], [7.072, 4.259, 10.366], [9.048, 7.908, 1.846], [4.324, 14.224, 12.423], [5.602, 12.773, 8.837]]}}, "run_times": ["melt and quench on a learned NEP in LAMMPS, and an anneal on PET-MAD-S 1.6, 6 runs (100 atoms): 793 to 1,408 s each on 4 vCPUs (AMD EPYC).", "r²SCAN+rVV10 relaxation in VASP, 6 runs (100 atoms): 417 to 1,208 s each on 16 vCPUs (AMD EPYC, Intel Xeon).", "r²SCAN response to a field in VASP, 4 runs (100 atoms): 1,282 to 2,529 s each on 16 vCPUs (AMD EPYC, Intel Xeon).", "r²SCAN+rVV10 force constants in VASP, 4 runs (100 atoms): 491 to 1,435 s each on 16 vCPUs (AMD EPYC, Intel Xeon).", "r²SCAN+rVV10 elastic constants in VASP, 6 runs (100 atoms): 527 to 1,239 s each on 16 vCPUs (AMD EPYC, Intel Xeon).", "HSE06 levels in VASP, 4 runs (100 atoms): 141 to 199 s each on 16 vCPUs (AMD EPYC, Intel Xeon).", "r²SCAN optical spectrum in VASP, 4 runs (100 atoms): 465 to 696 s each on 16 vCPUs (AMD EPYC, Intel Xeon)."]}